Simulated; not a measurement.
{"series": "Crystals in I4/mmm with 1 Ca, 2 P and 2 X in the primitive cell: Hall coefficients", "what_changes": "the element X, and at times its site or the structure's type", "about": "These values are gathered from the members' own records, and the series may have further members that aren't given here. A pair of members is compared in the methods that have both. The methods disagree on it if two put it in opposite orders, each by more than any stated margin, and it's otherwise too close to tell if one is within that margin. Signs are counted likewise. A percentage is null where the mean size is within the margin. Agreement between methods doesn't show that they're right.", "quantities": [{"quantity": "the mean weak-field Hall coefficient at 295 K, for equal mean free paths, in 1e-10 m³/C", "methods_and_checks": ["Plane-wave PAW DFT, on perfect crystals at zero pressure, some of which may really be disordered, or stable only at another pressure or temperature. The main method is r²SCAN. Every method takes the main one's 0 K lattice. The transport is semiclassical, and the scattering isn't calculated: all states are assumed to have equal paths. The mean is a third of the Hall tensor's trace, and is negative for electrons. Our Hall coefficients missed their lab check, which was fixed beforehand for equal paths. In 15 nonmagnetic compounds at room temperature, two of them silicides and none an aluminide, the main method's differed from the measured ones by a median 59%, with one sign wrong, and 5 of 14 elements' signs were wrong too. For equal times the compounds' differed by 57%, with no sign wrong. With the phonons' own scattering they differed by 39%, with no sign wrong, in the 14 that gave a value. Most of the measurements are of films or were read off figures, and three doubtful ones were left out. Other studies of three of our worst misses, which we looked for only afterwards, differ from those used by up to tenfold and lie nearer to ours, so these figures may overstate our errors up to twofold."], "members": [{"member": "CaNi2P2 (I4/mmm)", "note": "In HSE06 the program warned of a possible lower state, with a gap or unpaired spins, though true metals can get that warning too. None was searched for. In r²SCAN its bands' parts of the mean Hall coefficient for equal paths nearly cancel, so unequal scattering could change even its sign.", "r²SCAN": -0.265, "PBEsol": -0.256, "LAK": -0.261, "HSE06": -0.337}, {"member": "CaCu2P2 (I4/mmm)", "note": "The mean Hall coefficient's sign depends on the scattering: r²SCAN's for equal paths is the opposite of that for equal times, and so may be wrong.", "r²SCAN": -4.68, "PBEsol": -4.33, "LAK": -4.17, "HSE06": -4.96}, {"member": "CaRu2P2 (I4/mmm)", "note": "In HSE06 the program warned of a possible lower state, with a gap or unpaired spins, though true metals can get that warning too. None was searched for. In r²SCAN its bands' parts of the mean Hall coefficient for equal paths nearly cancel, so unequal scattering could change even its sign.", "r²SCAN": 0.359, "PBEsol": 0.279, "LAK": 0.386, "HSE06": 0.392, "r²SCAN with spin–orbit coupling": 0.365}, {"member": "CaRh2P2 (I4/mmm)", "note": "In HSE06 the program warned of a possible lower state, with a gap or unpaired spins, though true metals can get that warning too. None was searched for. In r²SCAN its bands' parts of the mean Hall coefficient for equal paths nearly cancel, so unequal scattering could change even its sign. In r²SCAN its ρλ differs 2.2-fold between directions, so a polycrystal's Hall coefficient can lie far from this mean. In PBEsol and HSE06 the Hall tensor's terms change sharply with energy, which our row of energies may not resolve, so at 295 K it may be 10% off or more.", "r²SCAN": 1.45, "PBEsol": 1.37, "LAK": 1.76, "HSE06": 0.911, "r²SCAN with spin–orbit coupling": 0.779}, {"member": "CaPd2P2 (I4/mmm)", "note": "In HSE06 the program warned of a possible lower state, with a gap or unpaired spins, though true metals can get that warning too. None was searched for. The mean Hall coefficient's sign depends on the scattering: r²SCAN's for equal paths is the opposite of that for equal times, and so may be wrong. In r²SCAN its bands' parts of the mean Hall coefficient for equal paths nearly cancel, so unequal scattering could change even its sign.", "r²SCAN": 0.157, "PBEsol": 0.143, "LAK": 0.184, "HSE06": 0.201, "r²SCAN with spin–orbit coupling": 0.163}], "agreement": {"margin": 0.05, "all methods": {"on_each_member's_sign": {"agree": 5, "disagree": 0}, "on_each_pair's_order": {"agree": 10, "disagree": 0}}, "PBEsol against r²SCAN": {"on_each_member's_sign": {"agree": 5, "disagree": 0}, "on_each_pair's_order": {"agree": 10, "disagree": 0}, "mean_difference": 0.037, "mean_absolute_difference_as_percent_of_the_mean_size": 7.7, "mean_absolute_difference_in_changes_between_members_as_percent_of_their_mean_size": 7.4}, "LAK against r²SCAN": {"on_each_member's_sign": {"agree": 5, "disagree": 0}, "on_each_pair's_order": {"agree": 10, "disagree": 0}, "mean_difference": 0.176, "mean_absolute_difference_as_percent_of_the_mean_size": 12.7, "mean_absolute_difference_in_changes_between_members_as_percent_of_their_mean_size": 10.1}, "HSE06 against r²SCAN": {"on_each_member's_sign": {"agree": 5, "disagree": 0}, "on_each_pair's_order": {"agree": 10, "disagree": 0}, "mean_difference": -0.163, "mean_absolute_difference_as_percent_of_the_mean_size": 14.0, "mean_absolute_difference_in_changes_between_members_as_percent_of_their_mean_size": 11.5}, "r²SCAN with spin–orbit coupling against r²SCAN": {"on_each_member's_sign": {"agree": 3, "disagree": 0}, "on_each_pair's_order": {"agree": 3, "disagree": 0}, "mean_difference": -0.22, "mean_absolute_difference_as_percent_of_the_mean_size": 34.7, "mean_absolute_difference_in_changes_between_members_as_percent_of_their_mean_size": 52.4}}}, {"quantity": "the mean weak-field Hall coefficient at 295 K, for equal relaxation times, in 1e-10 m³/C", "methods_and_checks": ["Plane-wave PAW DFT, on perfect crystals at zero pressure, some of which may really be disordered, or stable only at another pressure or temperature. The main method is r²SCAN. Every method takes the main one's 0 K lattice. The transport is semiclassical, and the scattering isn't calculated: all states are assumed to have equal times. The mean is a third of the Hall tensor's trace, and is negative for electrons. Our Hall coefficients missed their lab check, which was fixed beforehand for equal paths. In 15 nonmagnetic compounds at room temperature, two of them silicides and none an aluminide, the main method's differed from the measured ones by a median 59%, with one sign wrong, and 5 of 14 elements' signs were wrong too. For equal times the compounds' differed by 57%, with no sign wrong. With the phonons' own scattering they differed by 39%, with no sign wrong, in the 14 that gave a value. Most of the measurements are of films or were read off figures, and three doubtful ones were left out. Other studies of three of our worst misses, which we looked for only afterwards, differ from those used by up to tenfold and lie nearer to ours, so these figures may overstate our errors up to twofold."], "members": [{"member": "CaNi2P2 (I4/mmm)", "note": "In HSE06 the program warned of a possible lower state, with a gap or unpaired spins, though true metals can get that warning too. None was searched for. In r²SCAN its bands' parts of the mean Hall coefficient for equal paths nearly cancel, so unequal scattering could change even its sign.", "r²SCAN": -0.194, "PBEsol": -0.173, "LAK": -0.191, "HSE06": -0.29}, {"member": "CaCu2P2 (I4/mmm)", "note": "The mean Hall coefficient's sign depends on the scattering: r²SCAN's for equal paths is the opposite of that for equal times, and so may be wrong.", "r²SCAN": 5.97, "PBEsol": 3.77, "LAK": 8.0, "HSE06": 14.1}, {"member": "CaRu2P2 (I4/mmm)", "note": "In HSE06 the program warned of a possible lower state, with a gap or unpaired spins, though true metals can get that warning too. None was searched for. In r²SCAN its bands' parts of the mean Hall coefficient for equal paths nearly cancel, so unequal scattering could change even its sign.", "r²SCAN": 1.69, "PBEsol": 1.7, "LAK": 1.68, "HSE06": 1.56, "r²SCAN with spin–orbit coupling": 1.72}, {"member": "CaRh2P2 (I4/mmm)", "note": "In HSE06 the program warned of a possible lower state, with a gap or unpaired spins, though true metals can get that warning too. None was searched for. In r²SCAN its bands' parts of the mean Hall coefficient for equal paths nearly cancel, so unequal scattering could change even its sign. In r²SCAN its ρλ differs 2.2-fold between directions, so a polycrystal's Hall coefficient can lie far from this mean. In PBEsol and HSE06 the Hall tensor's terms change sharply with energy, which our row of energies may not resolve, so at 295 K it may be 10% off or more.", "r²SCAN": 1.26, "PBEsol": 1.82, "LAK": 1.3, "HSE06": -2.08, "r²SCAN with spin–orbit coupling": -0.431}, {"member": "CaPd2P2 (I4/mmm)", "note": "In HSE06 the program warned of a possible lower state, with a gap or unpaired spins, though true metals can get that warning too. None was searched for. The mean Hall coefficient's sign depends on the scattering: r²SCAN's for equal paths is the opposite of that for equal times, and so may be wrong. In r²SCAN its bands' parts of the mean Hall coefficient for equal paths nearly cancel, so unequal scattering could change even its sign.", "r²SCAN": -0.334, "PBEsol": -0.352, "LAK": -0.274, "HSE06": -0.313, "r²SCAN with spin–orbit coupling": -0.273}], "agreement": {"margin": 0.05, "all methods": {"on_each_member's_sign": {"agree": 4, "disagree": 1}, "on_each_pair's_order": {"agree": 6, "disagree": 3, "too_close_to_tell": 1}}, "PBEsol against r²SCAN": {"on_each_member's_sign": {"agree": 5, "disagree": 0}, "on_each_pair's_order": {"agree": 9, "disagree": 1}, "mean_difference": -0.325, "mean_absolute_difference_as_percent_of_the_mean_size": 29.7, "mean_absolute_difference_in_changes_between_members_as_percent_of_their_mean_size": 38.4}, "LAK against r²SCAN": {"on_each_member's_sign": {"agree": 5, "disagree": 0}, "on_each_pair's_order": {"agree": 10, "disagree": 0}, "mean_difference": 0.425, "mean_absolute_difference_as_percent_of_the_mean_size": 22.7, "mean_absolute_difference_in_changes_between_members_as_percent_of_their_mean_size": 28.5}, "HSE06 against r²SCAN": {"on_each_member's_sign": {"agree": 4, "disagree": 1}, "on_each_pair's_order": {"agree": 7, "disagree": 2, "too_close_to_tell": 1}, "mean_difference": 0.917, "mean_absolute_difference_as_percent_of_the_mean_size": 124.0, "mean_absolute_difference_in_changes_between_members_as_percent_of_their_mean_size": 159.3}, "r²SCAN with spin–orbit coupling against r²SCAN": {"on_each_member's_sign": {"agree": 2, "disagree": 1}, "on_each_pair's_order": {"agree": 2, "disagree": 1}, "mean_difference": -0.533, "mean_absolute_difference_as_percent_of_the_mean_size": 54.3, "mean_absolute_difference_in_changes_between_members_as_percent_of_their_mean_size": 86.6}}}, {"quantity": "the transverse magnetoresistance at 295 K, in 10 T and for a path of 10 nm, in %", "methods_and_checks": ["Plane-wave PAW DFT, on perfect crystals at zero pressure, some of which may really be disordered, or stable only at another pressure or temperature. The main method is r²SCAN. Every method takes the main one's 0 K lattice. The transport is semiclassical, and the scattering isn't calculated: all states are assumed to have equal paths. It's a mean over three axes at right angles, and has no lab check."], "members": [{"member": "CaNi2P2 (I4/mmm)", "note": "In HSE06 the program warned of a possible lower state, with a gap or unpaired spins, though true metals can get that warning too. None was searched for.", "r²SCAN": 0.35, "PBEsol": 0.37, "LAK": 0.34, "HSE06": 0.34}, {"member": "CaCu2P2 (I4/mmm)", "r²SCAN": 1.8, "PBEsol": 1.7, "LAK": 2.0, "HSE06": 2.2}, {"member": "CaRu2P2 (I4/mmm)", "note": "In HSE06 the program warned of a possible lower state, with a gap or unpaired spins, though true metals can get that warning too. None was searched for.", "r²SCAN": 0.36, "PBEsol": 0.38, "LAK": 0.36, "HSE06": 0.34, "r²SCAN with spin–orbit coupling": 0.35}, {"member": "CaRh2P2 (I4/mmm)", "note": "In HSE06 the program warned of a possible lower state, with a gap or unpaired spins, though true metals can get that warning too. None was searched for.", "r²SCAN": 1.9, "PBEsol": 1.9, "LAK": 1.8, "HSE06": 1.6, "r²SCAN with spin–orbit coupling": 1.5}, {"member": "CaPd2P2 (I4/mmm)", "note": "In HSE06 the program warned of a possible lower state, with a gap or unpaired spins, though true metals can get that warning too. None was searched for.", "r²SCAN": 0.27, "PBEsol": 0.29, "LAK": 0.26, "HSE06": 0.26, "r²SCAN with spin–orbit coupling": 0.25}], "agreement": {"margin": 0.01, "all methods": {"on_each_member's_sign": {"agree": 5, "disagree": 0}, "on_each_pair's_order": {"agree": 8, "disagree": 1, "too_close_to_tell": 1}}, "PBEsol against r²SCAN": {"on_each_member's_sign": {"agree": 5, "disagree": 0}, "on_each_pair's_order": {"agree": 9, "disagree": 0, "too_close_to_tell": 1}, "mean_difference": -0.008, "mean_absolute_difference_as_percent_of_the_mean_size": 3.4, "mean_absolute_difference_in_changes_between_members_as_percent_of_their_mean_size": 5.5}, "LAK against r²SCAN": {"on_each_member's_sign": {"agree": 5, "disagree": 0}, "on_each_pair's_order": {"agree": 8, "disagree": 1, "too_close_to_tell": 1}, "mean_difference": 0.016, "mean_absolute_difference_as_percent_of_the_mean_size": 6.8, "mean_absolute_difference_in_changes_between_members_as_percent_of_their_mean_size": 13.0}, "HSE06 against r²SCAN": {"on_each_member's_sign": {"agree": 5, "disagree": 0}, "on_each_pair's_order": {"agree": 8, "disagree": 1, "too_close_to_tell": 1}, "mean_difference": 0.012, "mean_absolute_difference_as_percent_of_the_mean_size": 15.8, "mean_absolute_difference_in_changes_between_members_as_percent_of_their_mean_size": 29.9}, "r²SCAN with spin–orbit coupling against r²SCAN": {"on_each_member's_sign": {"agree": 3, "disagree": 0}, "on_each_pair's_order": {"agree": 3, "disagree": 0}, "mean_difference": -0.143, "mean_absolute_difference_as_percent_of_the_mean_size": 17.0, "mean_absolute_difference_in_changes_between_members_as_percent_of_their_mean_size": 23.9}}}]}